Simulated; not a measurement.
{"formula": "Ca3YNi8", "space_group": "R3m", "property": "electric field gradients and quadrupole couplings", "method": {"name": "r²SCAN", "program": "our DFT code", "known_error": "In our tests on 74 crystals, none a known magnet or with a U, 83 quadrupole couplings lay typically 10% from the measured ones, but small ones can be far off, and in four salts with nearly degenerate d orbitals Fe's Mössbauer splittings were mostly 1.6 to 3 times too large."}, "notes": ["The gradients are for atoms at rest. Vzz is the tensor's principal value of largest size. A coupling is the size of eQVzz/h, for the isotope's tabulated quadrupole moment Q (Stone, IAEA, INDC(NDS)-0833, 2021). A site's number counts its element's sites in the structure's order.", "The gradient at Ni1, Ni2, Ni3 and Ni4 is less sure than the known error says. In our repeats of gradients over 0.3 × 10²¹ V/m² that passed our other checks, our DFT code's and VASP's sizes differed by over a quarter at 17 of 48 sites of Ni and 12 of 44 of Ir, against 4% of all others.", "The gradients are those of the magnetic state, whose order, uneven filling of the orbitals or slight distortion can give a site a gradient or an asymmetry that the structure's symmetry forbids. Where it makes a site's atoms differ, the largest is given. An NQR line leaves out the hyperfine field of that order, which would split it."], "caution": "Some of these results are doubtful; see the notes after them.", "structure": {"cell": {"a": 5.035, "c": 24.662}, "sites": [["Ca", "3a", 0, 0, 0], ["Ca", "3a", 0, 0, 0.1237], ["Ca", "3a", 0, 0, 0.4955], ["Y", "3a", 0, 0, 0.6219], ["Ni", "3a", 0, 0, 0.3102], ["Ni", "3a", 0, 0, 0.8102], ["Ni", "9b", 0.1652, 0.8348, 0.8947], ["Ni", "9b", 0.1681, 0.8319, 0.3924]], "relaxed_in": "r²SCAN", "starting_structure": "a calculated one from the Alexandria database"}, "values": {"sites": {"Ca1": {"Vzz_1e21_V_per_m2": 0.46, "asymmetry": 0.0, "Vzz_axis": "along c (towards a neighbouring Ca)", "isotope": "43Ca", "quadrupole_coupling_size_MHz": 0.458, "highest_NQR_line_MHz": 0.098}, "Ca2": {"Vzz_1e21_V_per_m2": -0.11, "asymmetry": 0.0, "Vzz_axis": "along c (towards a neighbouring Ca)", "isotope": "43Ca", "quadrupole_coupling_size_MHz": 0.104, "highest_NQR_line_MHz": 0.022}, "Ca3": {"Vzz_1e21_V_per_m2": -0.42, "asymmetry": 0.0, "Vzz_axis": "along c (towards a neighbouring Y)", "isotope": "43Ca", "quadrupole_coupling_size_MHz": 0.415, "highest_NQR_line_MHz": 0.089}, "Y": {"Vzz_1e21_V_per_m2": 0.2, "asymmetry": 0.0}, "Ni1": {"Vzz_1e21_V_per_m2": -2.35, "asymmetry": 0.0, "isotope": "61Ni", "quadrupole_coupling_size_MHz": 9.19, "highest_NQR_line_MHz": 4.59}, "Ni2": {"Vzz_1e21_V_per_m2": -2.49, "asymmetry": 0.0, "isotope": "61Ni", "quadrupole_coupling_size_MHz": 9.77, "highest_NQR_line_MHz": 4.88}, "Ni3": {"Vzz_1e21_V_per_m2": -2.64, "asymmetry": 0.14, "isotope": "61Ni", "quadrupole_coupling_size_MHz": 10.3, "highest_NQR_line_MHz": 5.18}, "Ni4": {"Vzz_1e21_V_per_m2": -2.34, "asymmetry": 0.21, "isotope": "61Ni", "quadrupole_coupling_size_MHz": 9.16, "highest_NQR_line_MHz": 4.61}}}, "ground_state": {"method": "r²SCAN", "program": "our DFT code", "energy_above_hull_meV_per_atom": 22, "magnetic_order": "ferromagnetic", "kind_of_order_is_decided_in_this_method": false}, "notes_on_the_results": {"notes": ["At Y, Ni1, Ni2, Ni3 and Ni4, a coarser mesh of k-points may change the gradient by up to a quarter, or by 0.04 × 10²¹ V/m² where it is small.", "The remaining notes are on the crystal's structure and ground state.", "The magnetic order is undecided, since the lowest states are too close to rank with confidence. DFT often gives a metal weak moments that the real one lacks, so this one's may not be real."]}, "run_times": {"this_property": ["Our DFT code, r²SCAN single point with electric field gradients, 2 runs (12 atoms, spin-polarised): 67 s (500 k-points) and 1.9 min (1,323 k-points) on 16 vCPUs (AMD EPYC)."]}}